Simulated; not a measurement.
{"formula": "YAgW2O8", "space_group": "P1", "property": "relaxed structure and formation energy", "method": {"name": "r²SCAN", "program": "our DFT code", "known_error": "On oxides and halides in our tests, it missed measured formation enthalpies by 0.07 eV per atom and volumes by 1% on average. Its competing phases and elements may have used any of our builds. Put on one zero, their energies agreed within 0.13 meV per atom in nine of ten, but about one magnetic run in fifty ended in another state."}, "notes": ["The values with spin–orbit coupling rest on a further run, with no atom moved. All the others leave it out. In our tests on six compounds, our DFT code and VASP differed by 0.01 eV per atom on average in the coupling's effect on the formation energy.", "The hull is built from a list of measured and predicted phases of these elements, in the same method. Most of those were relaxed by a learned potential and then loosely by DFT, which in a few left the potential's cell as it was.", "In our tests the cohesive energies of 22 transition metals missed by 0.4 eV per atom on average, and a compound carries its elements' errors in proportion.", "A label such as W1 counts that element's sites, in the structure's order.", "The formation energy is relative to fcc Ag, hcp Y (ferromagnetic in r²SCAN, unlike the real metal; the moments lower that metal by about 40 meV per Y atom), bcc W and O₂ molecules.", "r²SCAN puts Cu's and Ag's filled d levels too high, so such a compound's gap is typically 0.8 to 1.5 eV too narrow, and can close."], "caution": "Some of these results are doubtful; see the notes after them.", "structure": {"cell": {"a": 5.14, "b": 5.838, "c": 6.255, "alpha": 65.7, "beta": 67.66, "gamma": 88.08}, "sites": [["Ag", "1a", 0, 0, 0], ["Y", "1a", 0.5478, 0.5459, 0.9726], ["W", "1a", 0.2774, 0.9206, 0.439], ["W", "1a", 0.7574, 0.2698, 0.478], ["O", "1a", 0.1534, 0.2658, 0.2603], ["O", "1a", 0.2868, 0.7853, 0.2302], ["O", "1a", 0.3213, 0.6638, 0.697], ["O", "1a", 0.3839, 0.1296, 0.6436], ["O", "1a", 0.6364, 0.1254, 0.231], ["O", "1a", 0.7605, 0.5645, 0.222], ["O", "1a", 0.7901, 0.3734, 0.6964], ["O", "1a", 0.8691, 0.9063, 0.6406]], "relaxed_in": "r²SCAN", "before_relaxation": {"source": "a calculated one from the Open Quantum Materials Database", "space_group": "P1", "cell": {"a": 5.093, "b": 5.826, "c": 6.224, "alpha": 67.33, "beta": 67.5, "gamma": 89.01}, "sites": [["Ag", "1a", 0, 0, 0], ["Y", "1a", 0.5033, 0.5019, 0.9981], ["W", "1a", 0.2547, 0.8258, 0.483], ["W", "1a", 0.7439, 0.1892, 0.5088], ["O", "1a", 0.149, 0.1827, 0.3068], ["O", "1a", 0.2528, 0.706, 0.2573], ["O", "1a", 0.2705, 0.5508, 0.7396], ["O", "1a", 0.3659, 0.0214, 0.6899], ["O", "1a", 0.6306, 0.0019, 0.2957], ["O", "1a", 0.7345, 0.4692, 0.2527], ["O", "1a", 0.7507, 0.3046, 0.7359], ["O", "1a", 0.8476, 0.83, 0.6829]]}}, "values": {"formation_energy_eV_per_atom": -2.428, "energy_above_hull_meV_per_atom": 45, "cohesive_energy_eV_per_atom": 6.23, "band_gap_eV": 2.39, "gap_is_direct": false, "least_direct_gap_eV": 2.53, "density_g_per_cm3": 7.35, "volume_Å3_per_atom": 13.04, "magnetic_order": "none", "formation_energy_with_spin_orbit_eV_per_atom": -2.417, "band_gap_with_spin_orbit_eV": 2.31, "least_direct_gap_with_spin_orbit_eV": 2.43, "dimensions_of_bonding": 3, "is_polar": true, "nearest_neighbours_Å": {"W–O": 1.77, "Ag–O": 2.19, "Y–O": 2.25}, "neighbours": {"Ag": "7 O (4 at 2.19 to 2.43 and 3 at 2.74 to 2.97 Å) [1 more O at 3.26 Å]", "Y": "7 O at 2.25 to 2.54 Å", "W1 and W2": "6 O at 1.77 to 2.31 Å [WO₆ octahedron, uneven bonds, angles 70 to 106°]", "O1 and O8": "2 W at 1.98 to 2.11 Å, 1 Y at 2.25 to 2.34 Å and 1 Ag at 2.83 to 2.97 Å", "O2": "1 W at 1.77 Å, 1 Ag at 2.41 Å and 1 Y at 2.54 Å", "O3": "1 W at 1.78 Å and 1 Y at 2.30 Å", "O4": "2 W at 1.82 and 2.30 Å and 1 Ag at 2.19 Å", "O5": "2 W at 1.89 and 2.31 Å, 1 Ag at 2.20 Å and 1 Y at 2.46 Å", "O6": "1 W at 1.80 Å, 1 Y at 2.26 Å and 1 Ag at 2.43 Å", "O7": "1 W at 1.77 Å, 1 Y at 2.29 Å and 1 Ag at 2.74 Å"}, "shortest_distances_of_other_pairs_Å": {"W–W": 3.3, "Ag–W": 3.42, "Y–W": 3.47, "Ag–Y": 3.68}, "lowest_mixture_of_other_formulas": [{"formula": "Y2W3O12", "space_group": "C2/c", "share_of_atoms": 0.708, "formation_energy_eV_per_atom": -2.866, "structure_is_by_analogy": true}, {"formula": "Ag2WO4", "space_group": "Pnnm", "share_of_atoms": 0.292, "formation_energy_eV_per_atom": -1.41, "structure_is_from": "the Materials Project"}], "energy_above_that_mixture_meV_per_atom": 13}, "notes_on_the_results": {"notes": ["DFT reaches this structure both by itself and after a learned potential has taken the relaxation's first steps. No distortion of lower symmetry was looked for, except any that an order of spins or orbitals brings, so the crystal may be unstable against one.", "The crystal's relaxation moved far from the starting structure.", "Through its 7 O, Ag shares edges with 2 Y and 4 W, and corners with 2 Y and 3 W. Through its 7 O, Y shares edges with 2 Ag and 2 W, and corners with 2 Ag and 6 W. Through its 6 O, W1 shares edges with 2 Ag, 1 Y and 2 W, and corners with 1 Ag and 3 Y. Through its 6 O, W2 shares edges with 2 Ag, 1 Y and 2 W, and corners with 2 Ag and 3 Y.", "The crystal lies 45 meV per atom above another structure of this formula, one from the Materials Project in space group C2/m. That structure has a formation energy of −2.473 eV per atom and 12.7 Å³ per atom, and is listed with 24 atoms in its primitive cell. On its own mesh of k-points, that structure's gap is 3.3 eV in r²SCAN.", "No moments survive from a start with parallel spins.", "The band gap is indirect, from the zone-boundary point k = (0.5, 0, 0) to a point near k = (−0.23, 0.5, 0.26). The least direct gap lies at a point near k = (−0.29, 0.43, 0.17). Here k is in the reciprocal axes of the conventional cell."]}, "run_times": {"relaxation_and_ground_state": ["The learned potential PET-MAD, first guess at the structure, which DFT may not use (12 atoms): 16 s on 4 vCPUs (AMD EPYC).", "Our DFT code, r²SCAN single point, 3 runs (12 atoms): from 14 s (45 k-points) to 33 s (64 k-points, spin-polarised) on 4 vCPUs (Intel Xeon), summing to 74 s.", "Our DFT code, r²SCAN single point (12 atoms, 288 k-points): 19 s on 16 vCPUs (Intel Xeon).", "Our DFT code, r²SCAN relaxation, 2 runs (12 atoms): 5 s (64 k-points, 6 steps) and 12 s (45 k-points, 9 steps) on 16 vCPUs.", "Our DFT code, r²SCAN single point with band energies (12 atoms, 64 k-points, bands at 203 k-points): 17 s on 16 vCPUs (Intel Xeon).", "Our DFT code, r²SCAN single point with band energies, 2 runs (12 atoms, 64 k-points): 20 s (bands at 15 k-points) and 28 s (bands at 51 k-points) on 4 vCPUs (Intel Xeon).", "Our DFT code, r²SCAN+SOC single point with band energies (12 atoms, 45 k-points, bands at 15 k-points): 17 s on 16 vCPUs (Intel Xeon).", "Together these used 28 vCPU-minutes."]}}